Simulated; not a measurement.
{"formula": "La6SnS4", "space_group": "Cmcm", "property": "relaxed structure and formation energy", "method": {"name": "r²SCAN+rVV10", "program": "dft", "known_error": "On compounds with a large volume per atom in our tests, it missed measured formation enthalpies by 0.06 eV per atom and volumes by 1.7% on average. Its competing phases and elements may have used any of our builds. Put on one zero, their energies agreed within 0.13 meV per atom in nine of ten, but about one magnetic run in fifty ended in another state."}, "notes": ["A learned potential took the relaxation's first steps, and DFT finished it. No distortion of lower symmetry was looked for, except any that an order of spins or orbitals brings, so the crystal may be unstable against one.", "The values with spin–orbit coupling rest on a further run, with no atom moved and the spins started along c. All the others leave it out.", "The hull is built from a list of measured and predicted phases of these elements, in the same method. Most of those were relaxed by a learned potential and then loosely by DFT, which in a few left the potential's cell as it was.", "The states at the Fermi level are averaged over about 0.1 eV.", "A label such as La1 counts that element's sites, in the structure's order.", "The formation energy is relative to double hcp La, grey Sn and orthorhombic S₈.", "Our list of phases has no other structure of this formula, so none was compared.", "r²SCAN+rVV10 can give a metal moments that are too large, or that the real one lacks, and can choose the wrong order."], "caution": "Some of these results are doubtful; see the notes after them.", "structure": {"cell": {"a": 4.286, "b": 13.64, "c": 21.199}, "sites": [["La", "4a", 0, 0, 0], ["La", "4c", 0, 0.1658, 0.25], ["La", "8f", 0, 0.2691, 0.5836], ["La", "8f", 0, 0.4598, 0.1587], ["Sn", "4c", 0, 0.8408, 0.25], ["S", "8f", 0, 0.0965, 0.1225], ["S", "8f", 0, 0.363, 0.0391]], "relaxed_in": "r²SCAN+rVV10", "before_relaxation": {"source": "a calculated one from the Alexandria database", "space_group": "Cmcm", "cell": {"a": 4.288, "b": 13.696, "c": 21.262}, "sites": [["La", "4a", 0, 0, 0], ["La", "4c", 0, 0.1659, 0.25], ["La", "8f", 0, 0.2697, 0.5834], ["La", "8f", 0, 0.4602, 0.1579], ["Sn", "4c", 0, 0.8419, 0.25], ["S", "8f", 0, 0.0964, 0.1226], ["S", "8f", 0, 0.3628, 0.0392]]}}, "values": {"formation_energy_eV_per_atom": -1.969, "energy_above_hull_meV_per_atom": 33, "cohesive_energy_eV_per_atom": 5.71, "band_gap_eV": 0.0, "states_at_fermi_level_per_eV_per_atom": 0.63, "unenhanced_sommerfeld_coefficient_mJ_per_K2_per_mol_of_atoms": 1.48, "density_g_per_cm3": 5.79, "volume_Å3_per_atom": 28.17, "magnetic_order": "ferromagnetic", "kind_of_order_is_decided_in_this_method": false, "net_moment_μB_per_formula_unit": 1.05, "formation_energy_with_spin_orbit_eV_per_atom": -1.97, "band_gap_with_spin_orbit_eV": 0.0, "states_at_fermi_level_with_spin_orbit_per_eV_per_atom": 0.63, "dimensions_of_bonding": 3, "is_polar": false, "nearest_neighbours_Å": {"La–S": 2.86, "La–Sn": 3.21}, "neighbours": {"La1": "6 S (2 at 2.91 and 4 at 2.96 Å) and 6 La (4 at 4.03 and 2 at 4.08 Å) [LaS₆ octahedron]", "La2": "2 S at 2.86 Å (141° apart), 2 Sn at 3.21 Å and 4 La at 4.03 Å", "La3": "5 S (1 at 2.90, 2 at 2.94 and 2 at 2.95 Å), 1 Sn at 3.83 Å and 12 La at 4.03 to 4.29 Å", "La4": "3 S (1 at 2.86 and 2 at 2.94 Å), 2 Sn at 3.31 Å and 8 La (1 at 3.87, 5 at 4.03 and 2 at 4.11 Å)", "Sn": "8 La (2 at 3.21, 4 at 3.31 and 2 at 3.83 Å) [1 more La at 4.43 Å]", "S1 and S2": "6 La at 2.86 to 2.96 Å"}, "lowest_mixture_of_other_formulas": [{"formula": "LaS", "space_group": "Fm-3m", "share_of_atoms": 0.691, "formation_energy_eV_per_atom": -2.466, "structure_is_from": "the Materials Project"}, {"formula": "La5Sn3S", "space_group": "P6_3/mcm", "share_of_atoms": 0.164, "formation_energy_eV_per_atom": -1.305, "structure_is_by_analogy": true}, {"formula": "La3Sn", "space_group": "Pm-3m", "share_of_atoms": 0.145, "formation_energy_eV_per_atom": -0.581, "structure_is_from": "the Materials Project"}], "energy_above_that_mixture_meV_per_atom": 33}, "notes_on_the_results": {"notes": ["Through its 2 to 6 S, each La shares edges with 0 to 12 La, and corners with 6 to 10 La (La–S–La 88 to 179°). That count leaves out Sn.", "The relaxed crystal is itself among the listed phases, one from Alexandria.", "The magnetic order is undecided, since a rougher run with opposed spins, which are slight within the atomic spheres, ended near or below parallel spins and wasn't followed up."]}, "run_times": {"relaxation_and_ground_state": ["The learned potential PET-MAD, first guess at the structure, which DFT may not use (22 atoms): 11 s on 4 vCPUs (Intel Xeon).", "r²SCAN+rVV10 single point, 14 runs: from 13 s (22 atoms, 54 k-points, light settings) to 2.6 min (44 atoms, 48 k-points, spin-polarised, light settings) on 16 vCPUs (AMD EPYC), summing to 10 min.", "r²SCAN+rVV10 relaxation, 2 runs (22 atoms, 96 k-points, 5 steps): 42 s and 1.7 min (spin-polarised) on 16 vCPUs (AMD EPYC).", "r²SCAN+rVV10 single point with band energies (22 atoms, 160 k-points, bands at 90 k-points, spin-polarised): 2.4 min on 16 vCPUs (AMD EPYC).", "r²SCAN+rVV10 single point with density of states (22 atoms, 54 k-points, 432-point k-mesh for the density of states, spin-polarised): 80 s on 16 vCPUs (AMD EPYC).", "r²SCAN+rVV10+SOC single point with density of states (22 atoms, 54 k-points, 432-point k-mesh for the density of states): 6.7 min on 16 vCPUs (Intel Xeon).", "Together these used 6.2 vCPU-hours."]}}